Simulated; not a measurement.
{"formula": "Li5Cr2V5O12", "space_group": "P1", "property": "orbital make-up of the electronic states", "method": {"name": "r²SCAN+U (U = 1 eV on Cr and 1 eV on V), with Löwdin's projections of the states", "program": "our DFT code", "known_error": "In our tests on eleven compounds of Cr to Ni, VASP's U, which acts on other orbitals than our DFT code's, gave the d states 1 to 9 points more of the valence edge, in one made the lowest empty state another band's, and moved the d states' centre up by up to 0.4 eV and the anion's p down by up to 0.6 in the five where those were compared, while another choice of orbitals often changes a share by 10 to 60% of itself."}, "notes": ["Our DFT code projects the states on free atoms' orbitals, made orthogonal by Löwdin's method, and our own script averages over energy, so counts and shares are approximate.", "A shell's centre is the mean energy of the middle 80% of its filled states, over all its element's atoms, and its marks are the means around their 10% and 90% points. Its count includes its share of the bonds, so a formally empty shell has one too.", "What a shell has below the lowest energy that is counted, as in the 2s bands of N, O and F, is left out, so its count can be short.", "Energies are from the valence-band top, and states are counted down to −12 eV. A shell may have gaps between its marks, so its centre is a mean and needn't be a level. Weight in a distant band can pull a mark far out, and the centre too.", "The U lowers the filled states of the shell that it acts on and raises the empty ones, so these figures depend on its size.", "The shares of the highest filled and the lowest empty state are means over any states that are degenerate with them. Those within 0.3 eV can differ, since a flatter band nearby can outweigh that state.", "The rest of the states lies in shells that aren't named, such as most elements' outer s, or in no orbital, as between the atoms. Most metals' empty p shells aren't projected on, so their neighbours' counts and shares take in part of that weight.", "The remaining notes are on the crystal's structure and ground state.", "In our tests on oxides, the gap in r²SCAN with a U missed measured ones by 0.5 eV on average, and was about as often too wide as too narrow.", "r²SCAN+U can choose the wrong magnetic order, or give one to a crystal that really has none.", "With a U, an order of the d orbitals can distort a crystal far more than it really does."], "caution": "The crystal's structure or ground state is in some doubt; see the notes after the results.", "structure": {"cell": {"a": 5.056, "b": 5.103, "c": 9.726, "alpha": 85.24, "beta": 78.37, "gamma": 60.49}, "sites": [["Li", "1a", 0, 0, 0], ["Li", "1a", 0.0888, 0.315, 0.7607], ["Li", "1a", 0.2364, 0.008, 0.2402], ["Li", "1a", 0.575, 0.345, 0.2402], ["Li", "1a", 0.7704, 0.9772, 0.7605], ["Cr", "1a", 0.1605, 0.6724, 0.4967], ["Cr", "1a", 0.6615, 0.6673, 0.9997], ["V", "1a", 0.3398, 0.3246, 0.9998], ["V", "1a", 0.4186, 0.6612, 0.7512], ["V", "1a", 0.4932, 0.0077, 0.4959], ["V", "1a", 0.8257, 0.3377, 0.504], ["V", "1a", 0.9034, 0.6847, 0.2487], ["O", "1a", 0.0535, 0.6429, 0.8815], ["O", "1a", 0.1228, 0.9866, 0.6215], ["O", "1a", 0.1939, 0.3563, 0.3773], ["O", "1a", 0.2898, 0.6639, 0.122], ["O", "1a", 0.3936, 0.9745, 0.8778], ["O", "1a", 0.4285, 0.36, 0.6178], ["O", "1a", 0.5362, 0.6658, 0.378], ["O", "1a", 0.6118, 0.9976, 0.1177], ["O", "1a", 0.6973, 0.343, 0.8797], ["O", "1a", 0.7889, 0.6758, 0.6179], ["O", "1a", 0.8883, 0.9955, 0.3774], ["O", "1a", 0.9497, 0.3642, 0.1212]], "relaxed_in": "r²SCAN+U (U = 1 eV on Cr and 1 eV on V)", "starting_structure": "a calculated one from the Materials Project"}, "values": {"filled_shells": {"Cr 3d": {"electrons_per_atom": 4.2, "centre_eV": -3.65, "lower_mark_eV": -6.6, "upper_mark_eV": -1.6}, "V 3d": {"electrons_per_atom": 3.3, "centre_eV": -2.25, "lower_mark_eV": -6.2, "upper_mark_eV": -0.2}, "O 2p": {"electrons_per_atom": 5.1, "centre_eV": -4.92, "lower_mark_eV": -6.7, "upper_mark_eV": -2.9}}, "shares_within_0.3_eV_of_the_valence_band_top_percent": {"V 3d": 80, "O 2p": 16, "Cr 3d": 2, "the rest": 2}, "shares_within_0.3_eV_of_the_conduction_band_bottom_percent": {"V 3d": 87, "O 2p": 11, "Cr 3d": 1, "the rest": 1}, "shares_of_the_highest_filled_state_percent": {"V 3d": 79, "O 2p": 17, "Cr 3d": 2, "the rest": 1}, "shares_of_the_lowest_empty_state_percent": {"V 3d": 87, "O 2p": 11, "Cr 3d": 1, "the rest": 1}}, "ground_state": {"method": "r²SCAN+U", "program": "our DFT code", "energy_above_hull_meV_per_atom": 15, "magnetic_order": "antiferromagnetic"}, "notes_on_the_results": {"notes": ["The remaining notes are on the crystal's structure and ground state.", "The crystal's relaxation began in space group C2 with 24 atoms in the primitive cell, and didn't keep that symmetry.", "The electrons with a U may settle in several states, and this is the lowest that a search found in this cell."]}, "run_times": {"this_property": ["Our DFT code, r²SCAN+U single point with density of states (48 atoms, 147 k-points, 507-point k-mesh for the density of states, spin-polarised): 23 min on 16 vCPUs (Intel Xeon)."]}}